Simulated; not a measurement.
{"series": "Capture at the (0/-1) level of defects on a site of Si in SiGe, ordered as zinc blende (the real alloy is random)", "what_changes": "the atom that is put in", "about": "These values are gathered from the members' own records, and the series may have further members that aren't given here. A pair of members is compared in the methods that have both. The methods disagree on it if two put it in opposite orders, each by more than any stated margin, and it's otherwise too close to tell if one is within that margin. Signs are counted likewise. A percentage is null where the mean size is within the margin. Agreement between methods doesn't show that they're right.", "quantities": [{"quantity": "the level above the valence band, in eV", "methods_and_checks": ["DFT, in supercells of 120 to 224 sites, with the screened hybrid HSE06, r²SCAN with 1/ε∞ of exact exchange (DD-r²SCAN), the middle-range hybrid HISS and plain r²SCAN. Each has its own band edges and its own curves, along the line between the two charges' minima. A small v is a vacancy. HSE06's levels passed their lab check, missing 55 measured ones, mostly in Si, Ge and GaN, by 0.13 eV on average (10% of the gap), while HISS's and r²SCAN's failed it. HSE06's differences within a host missed by 0.14 eV, nearly their own mean size, its only three in oxides were about 0.4 eV too shallow, and no gate oxide or silicon nitride was checked."], "members": [{"member": "v_Si", "note": "Its own record has further notes.", "HISS": 0.53, "r²SCAN": 0.22}, {"member": "N_Si", "note": "Its own record has further notes. The search for starts, in HSE06 or r²SCAN, met a state well under its own lowest N_Si(-1), at this charge or another, in which the host had rearranged further or another defect had formed. That state wasn't taken as a start.", "HSE06": 0.87, "HISS": 1.16}, {"member": "Cr_Si", "note": "Its own record has further notes.", "DD-r²SCAN": 0.68, "r²SCAN": 0.58}, {"member": "Mn_Si", "note": "Its own record has further notes.", "HSE06": 0.38, "HISS": 0.48}, {"member": "Fe_Si", "note": "Its own record has further notes."}, {"member": "Co_Si", "note": "Its own record has further notes.", "HSE06": 0.32}, {"member": "Ni_Si", "note": "Its own record has further notes."}, {"member": "Cu_Si", "note": "Its own record has further notes.", "HSE06": 0.29, "r²SCAN": 0.22}, {"member": "Zn_Si", "note": "Its own record has further notes.", "HSE06": 0.16, "HISS": 0.16, "r²SCAN": 0.11}, {"member": "Y_Si", "note": "Its own record has further notes.", "HSE06": 0.32, "r²SCAN": 0.22}, {"member": "Nb_Si", "HISS": 0.6, "r²SCAN": 0.25}, {"member": "Tc_Si", "r²SCAN": 0.22}, {"member": "Rh_Si", "note": "Its own record has further notes. The search for starts, in HSE06 or r²SCAN, met a state well under its own lowest Rh_Si(0), at this charge or another, in which the host had rearranged further or another defect had formed. That state wasn't taken as a start. The search for starts, in HSE06 or r²SCAN, met a state well under its own lowest Rh_Si(-1), at this charge or another, in which the host had rearranged further or another defect had formed. That state wasn't taken as a start.", "r²SCAN": 0.66}, {"member": "Pd_Si", "note": "Its own record has further notes."}, {"member": "Ag_Si", "note": "Its own record has further notes.", "r²SCAN": 0.34}, {"member": "Cd_Si", "note": "Its own record has further notes.", "r²SCAN": 0.22}, {"member": "Ta_Si"}, {"member": "W_Si", "note": "Its own record has further notes. It's outside the gap in r²SCAN. The search for starts, in HSE06 or r²SCAN, met a state well under its own lowest W_Si(-1), at this charge or another, in which the host had rearranged further or another defect had formed. That state wasn't taken as a start.", "HSE06": 1.06, "DD-r²SCAN": 1.07}, {"member": "Re_Si"}, {"member": "Ir_Si", "note": "Its own record has further notes. The search for starts, in HSE06 or r²SCAN, met a state well under its own lowest Ir_Si(-1), at this charge or another, in which the host had rearranged further or another defect had formed. That state wasn't taken as a start.", "HSE06": 0.83, "DD-r²SCAN": 0.86, "r²SCAN": 0.71}, {"member": "Pt_Si", "note": "Its own record has further notes. The search for starts, in HSE06 or r²SCAN, met a state well under its own lowest Pt_Si(0), at this charge or another, in which the host had rearranged further or another defect had formed. That state wasn't taken as a start. The search for starts, in HSE06 or r²SCAN, met a state well under its own lowest Pt_Si(-1), at this charge or another, in which the host had rearranged further or another defect had formed. That state wasn't taken as a start.", "HSE06": 0.66, "DD-r²SCAN": 0.68, "r²SCAN": 0.53}, {"member": "Au_Si", "note": "Its own record has further notes.", "HISS": 0.6}, {"member": "Hg_Si", "note": "Its own record has further notes.", "DD-r²SCAN": 0.34}]}, {"quantity": "the mean of the two charges' relaxation energies, in eV", "methods_and_checks": ["DFT, in supercells of 120 to 224 sites, with the screened hybrid HSE06, r²SCAN with 1/ε∞ of exact exchange (DD-r²SCAN), the middle-range hybrid HISS and plain r²SCAN. Each has its own band edges and its own curves, along the line between the two charges' minima. A small v is a vacancy. These missed their lab check: 20 in HSE06, mostly in GaN, were too large by 0.17 eV on average (53% of their mean), as an offset and not a factor, though changes within a host were good to 28%."], "members": [{"member": "v_Si", "note": "Its own record has further notes.", "HSE06": 0.11, "DD-r²SCAN": 0.09, "r²SCAN": 0.04}, {"member": "N_Si", "note": "Its own record has further notes.", "HSE06": 0.04, "DD-r²SCAN": 0.04, "HISS": 0.04, "r²SCAN": 0.03}, {"member": "Cr_Si", "note": "Its own record has further notes.", "r²SCAN": 0.09}, {"member": "Mn_Si", "note": "Its own record has further notes.", "HSE06": 0.08, "DD-r²SCAN": 0.07, "HISS": 0.11, "r²SCAN": 0.05}, {"member": "Fe_Si", "note": "Its own record has further notes. r²SCAN's rests on an extended curve.", "HSE06": 0.05, "DD-r²SCAN": 0.04, "HISS": 0.06, "r²SCAN": 0.03}, {"member": "Co_Si", "note": "Its own record has further notes.", "HSE06": 0.07, "DD-r²SCAN": 0.07, "HISS": 0.11, "r²SCAN": 0.05}, {"member": "Ni_Si", "note": "Its own record has further notes. DD-r²SCAN's, HISS's and r²SCAN's rest on an extended curve. In HISS Ni_Si(-1) changes its electronic state on the way to the conduction band, probably as its remaining hole hops to the carrier's atom.", "DD-r²SCAN": 0.15}, {"member": "Cu_Si", "note": "Its own record has further notes. HSE06's and DD-r²SCAN's rest on an extended curve.", "HSE06": 0.15, "r²SCAN": 0.03}, {"member": "Zn_Si", "note": "Its own record has further notes. r²SCAN's rests on an extended curve.", "HSE06": 0.05, "DD-r²SCAN": 0.04, "HISS": 0.08, "r²SCAN": 0.02}, {"member": "Y_Si", "note": "Its own record has further notes.", "DD-r²SCAN": 0.16, "HISS": 0.16}, {"member": "Nb_Si", "HSE06": 0.03, "DD-r²SCAN": 0.03, "HISS": 0.03, "r²SCAN": 0.03}, {"member": "Tc_Si", "HSE06": 0.06, "DD-r²SCAN": 0.06, "HISS": 0.06, "r²SCAN": 0.05}, {"member": "Rh_Si", "note": "Its own record has further notes.", "r²SCAN": 0.15}, {"member": "Pd_Si", "note": "Its own record has further notes.", "HSE06": 0.15, "r²SCAN": 0.11}, {"member": "Ag_Si", "note": "Its own record has further notes.", "HSE06": 0.09, "DD-r²SCAN": 0.08, "HISS": 0.11, "r²SCAN": 0.05}, {"member": "Cd_Si", "note": "Its own record has further notes. HSE06's rests on an extended curve.", "HSE06": 0.09, "DD-r²SCAN": 0.07, "r²SCAN": 0.04}, {"member": "Ta_Si", "HSE06": 0.03, "DD-r²SCAN": 0.03, "HISS": 0.03, "r²SCAN": 0.03}, {"member": "W_Si", "note": "Its own record has further notes.", "HSE06": 0.05, "DD-r²SCAN": 0.05, "HISS": 0.05, "r²SCAN": 0.04}, {"member": "Re_Si", "HSE06": 0.05, "DD-r²SCAN": 0.05, "HISS": 0.05, "r²SCAN": 0.04}, {"member": "Ir_Si", "note": "Its own record has further notes.", "r²SCAN": 0.13}, {"member": "Pt_Si", "note": "Its own record has further notes.", "DD-r²SCAN": 0.13, "r²SCAN": 0.11}, {"member": "Au_Si", "note": "Its own record has further notes.", "HSE06": 0.11, "DD-r²SCAN": 0.1, "r²SCAN": 0.06}, {"member": "Hg_Si", "note": "Its own record has further notes.", "HSE06": 0.1, "DD-r²SCAN": 0.09, "r²SCAN": 0.04}]}, {"quantity": "the classical barrier to capturing an electron, in eV, where the level is in the gap and the curves give one under 2.5", "methods_and_checks": ["DFT, in supercells of 120 to 224 sites, with the screened hybrid HSE06, r²SCAN with 1/ε∞ of exact exchange (DD-r²SCAN), the middle-range hybrid HISS and plain r²SCAN. Each has its own band edges and its own curves, along the line between the two charges' minima. A small v is a vacancy. These missed their lab check: half of 16 in HSE06 were 0.12 to 2.3 eV where the measured activation energy is under 0.09, so a high one doesn't show that the real capture is slow."], "members": [{"member": "v_Si", "note": "Its own record has further notes. DD-r²SCAN's and r²SCAN's rest on an extended curve."}, {"member": "N_Si", "note": "Its own record has further notes."}, {"member": "Cr_Si", "note": "Its own record has further notes. HSE06's, DD-r²SCAN's, HISS's and r²SCAN's rest on an extended curve.", "r²SCAN": 0.02}, {"member": "Mn_Si", "note": "Its own record has further notes. HSE06's, DD-r²SCAN's, HISS's and r²SCAN's rest on an extended curve."}, {"member": "Fe_Si", "note": "Its own record has further notes. HSE06's, DD-r²SCAN's and r²SCAN's rest on an extended curve."}, {"member": "Co_Si", "note": "Its own record has further notes. HSE06's, DD-r²SCAN's, HISS's and r²SCAN's rest on an extended curve."}, {"member": "Ni_Si", "note": "Its own record has further notes. HSE06's is not found, as too few points count. DD-r²SCAN's and r²SCAN's rest on an extended curve.", "r²SCAN": 0.09}, {"member": "Cu_Si", "note": "Its own record has further notes. HSE06's is not found, as the level stops moving. DD-r²SCAN's rests on an extended curve."}, {"member": "Zn_Si", "note": "Its own record has further notes. HSE06's is over 2.5."}, {"member": "Y_Si", "note": "Its own record has further notes. HSE06's is not found, as the level stops moving."}, {"member": "Nb_Si", "note": "HSE06's is over 2.5."}, {"member": "Tc_Si"}, {"member": "Rh_Si", "note": "Its own record has further notes. HSE06's, DD-r²SCAN's, HISS's and r²SCAN's rest on an extended curve.", "HSE06": 0.03, "DD-r²SCAN": 0.03, "HISS": 0.07, "r²SCAN": 0.0}, {"member": "Pd_Si", "note": "Its own record has further notes. HSE06's and DD-r²SCAN's rest on an extended curve."}, {"member": "Ag_Si", "note": "Its own record has further notes. HSE06's is not found, as too few points count."}, {"member": "Cd_Si", "note": "Its own record has further notes. HSE06's is 1.2 to 1.9, by where the extension begins. HISS's and r²SCAN's rest on an extended curve."}, {"member": "Ta_Si"}, {"member": "W_Si", "note": "Its own record has further notes.", "HSE06": 0.0, "DD-r²SCAN": 0.0, "HISS": 0.01}, {"member": "Re_Si", "HSE06": 1.64, "DD-r²SCAN": 1.87, "HISS": 1.67}, {"member": "Ir_Si", "note": "Its own record has further notes. HSE06's and HISS's rest on an extended curve.", "HSE06": 0.02, "HISS": 0.04, "r²SCAN": 0.01}, {"member": "Pt_Si", "note": "Its own record has further notes. HSE06's and r²SCAN's rest on an extended curve.", "r²SCAN": 0.02}, {"member": "Au_Si", "note": "Its own record has further notes. HSE06's is not found, as too few points count. HISS's and r²SCAN's rest on an extended curve."}, {"member": "Hg_Si", "note": "Its own record has further notes. HSE06's is 0.9 to 1.5, by where the extension begins. DD-r²SCAN's and r²SCAN's rest on an extended curve. In HSE06 the range of the electron's barrier includes an extension from a point at which two orbitals seem to mix, which tends to be too high."}]}, {"quantity": "the classical barrier to capturing a hole, in eV, where the level is in the gap and the curves give one under 2.5", "methods_and_checks": ["DFT, in supercells of 120 to 224 sites, with the screened hybrid HSE06, r²SCAN with 1/ε∞ of exact exchange (DD-r²SCAN), the middle-range hybrid HISS and plain r²SCAN. Each has its own band edges and its own curves, along the line between the two charges' minima. A small v is a vacancy. These missed their lab check: half of 16 in HSE06 were 0.12 to 2.3 eV where the measured activation energy is under 0.09, so a high one doesn't show that the real capture is slow."], "members": [{"member": "v_Si", "note": "Its own record has further notes. HSE06's is 0.3 to 0.5, by where the extension begins. HISS's and r²SCAN's rest on an extended curve."}, {"member": "N_Si", "note": "Its own record has further notes. HSE06's is over 2.5. r²SCAN's rests on an extended curve."}, {"member": "Cr_Si", "note": "Its own record has further notes. HSE06's, DD-r²SCAN's, HISS's and r²SCAN's rest on an extended curve."}, {"member": "Mn_Si", "note": "Its own record has further notes. HSE06's is 0.3 to 0.5, by where the extension begins. HISS's and r²SCAN's rest on an extended curve."}, {"member": "Fe_Si", "note": "Its own record has further notes. HSE06's, DD-r²SCAN's and HISS's rest on an extended curve."}, {"member": "Co_Si", "note": "Its own record has further notes. HSE06's is 0.2 to 0.9, by where the extension begins. In HSE06 the range of the hole's barrier includes an extension from a point at which two orbitals seem to mix, which tends to be too high."}, {"member": "Ni_Si", "note": "Its own record has further notes. HSE06's, DD-r²SCAN's, HISS's and r²SCAN's rest on an extended curve."}, {"member": "Cu_Si", "note": "Its own record has further notes. HSE06's, HISS's and r²SCAN's rest on an extended curve."}, {"member": "Zn_Si", "note": "Its own record has further notes. HSE06's, DD-r²SCAN's and HISS's rest on an extended curve."}, {"member": "Y_Si", "note": "Its own record has further notes. HSE06's, DD-r²SCAN's, HISS's and r²SCAN's rest on an extended curve.", "HSE06": 0.04, "DD-r²SCAN": 0.09, "r²SCAN": 0.01}, {"member": "Nb_Si", "note": "HSE06's, DD-r²SCAN's and HISS's rest on an extended curve."}, {"member": "Tc_Si", "note": "HSE06's, HISS's and r²SCAN's rest on an extended curve."}, {"member": "Rh_Si", "note": "Its own record has further notes. HSE06's is 0.5 to 0.7, by where the extension begins. DD-r²SCAN's, HISS's and r²SCAN's rest on an extended curve. In HSE06 the range of the hole's barrier includes an extension from a point at which two orbitals seem to mix, which tends to be too high."}, {"member": "Pd_Si", "note": "Its own record has further notes. HSE06's is not found, as the level stops moving. r²SCAN's rests on an extended curve."}, {"member": "Ag_Si", "note": "Its own record has further notes. HSE06's is not found, as the level stops moving. r²SCAN's rests on an extended curve."}, {"member": "Cd_Si", "note": "Its own record has further notes. HSE06's, DD-r²SCAN's and r²SCAN's rest on an extended curve."}, {"member": "Ta_Si", "note": "HSE06's is over 2.5. DD-r²SCAN's and r²SCAN's rest on an extended curve."}, {"member": "W_Si", "note": "Its own record has further notes. HSE06's is over 2.5."}, {"member": "Re_Si", "note": "HSE06's, DD-r²SCAN's, HISS's and r²SCAN's rest on an extended curve."}, {"member": "Ir_Si", "note": "Its own record has further notes. HSE06's, DD-r²SCAN's, HISS's and r²SCAN's rest on an extended curve."}, {"member": "Pt_Si", "note": "Its own record has further notes. HSE06's, DD-r²SCAN's, HISS's and r²SCAN's rest on an extended curve."}, {"member": "Au_Si", "note": "Its own record has further notes. HSE06's, DD-r²SCAN's and HISS's rest on an extended curve."}, {"member": "Hg_Si", "note": "Its own record has further notes. HSE06's is not found, as the level stops moving. DD-r²SCAN's, HISS's and r²SCAN's rest on an extended curve."}]}]}